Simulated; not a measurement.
{"title": "Ca dissolved in ScAl", "series": ["Ca in intermetallic compounds, on a host atom's site", "Guests in ScAl, on the Al site", "Guests in ScAl, on the Sc site"], "method": "Plane-wave PAW DFT in our DFT code, in a neutral periodic cell of the ideal crystal, of fixed size, at 0 K, with no zero-point energy or spin–orbit coupling. The learned potential PET-OMat-S 1.0 proposed starting structures, and gives none of the values. r²SCAN relaxed them with quicker settings: a 2×2×2 k-mesh, a smearing of 0.2 eV, coarser grids, larger cores for a host's late metals, and plane waves that fade out around 390 eV. r²SCAN's energies are single points at those structures, on a 5×5×5 mesh (interpolated from a coarser one) with that cutoff at 390 eV and a search for lower electronic and magnetic states, and are extrapolated from a smearing of 0.1 eV to none. PBEsol, RPBE and optB86b-vdW gave single points on the coarse mesh, with spin only where r²SCAN has moments and with those structures stretched to each one's own lattice, and take r²SCAN's correction for the mesh.", "definitions": "A solution energy is that of putting one guest atom in the crystal, and is positive where that costs energy. The guest comes from face-centred cubic Ca. A removed host atom goes to a reservoir at either of two limits. Each is where the host meets that pure element (hexagonal close-packed Sc; face-centred cubic Al) or, if that comes first, where the other element's vacancies cost nothing. Each method has its own limits, which are named as in r²SCAN. These are outer bounds, which ignore antisites, the host's other compounds and any that the guest would form. A relaxation volume is by how much the defect would swell a free crystal, from the cell's pressure. The strain energy is roughly what that swelling would take off the solution energy, and hasn't been taken off. A route's highest saddle includes the making of any vacancy, and so is its activation energy in equilibrium, along its easiest direction. Routes and sites that aren't listed aren't compared, and may be lower.", "known_errors": "These solution energies haven't been checked against measurements. In compounds, activation energies were on average 51% off the measured ones, and 9 of 10 were too high. That misses our mark for the values. In tests, a final mesh 1.6 times as dense moved 9 solution energies by 0.03 eV on average (0.9% of their size, and 0.06 eV at most). Cells of twice the size moved 15 solution energies by 0.05 eV on average (1.4% of their size, and 0.19 eV at most). VASP in our DFT code's place moved 9 solution energies by 0.01 eV on average (0.3% of their size, and 0.03 eV at most).", "doubts": ["Some of these results are doubtful; see the notes after them."], "host": {"name": "ScAl", "structure": "CsCl type", "space_group": "Pm-3m (221)", "r²SCAN lattice constants, Å": [3.371, 3.371, 3.371], "r²SCAN bulk modulus, GPa": 81, "supercell": "108 sites, at least 14.3 Å from their images", "formation energy, eV per atom": {"r²SCAN": -0.49, "PBEsol": -0.47, "RPBE": -0.43, "optB86b-vdW": -0.48}, "r²SCAN mean Bader charges, e": {"Sc": 1.28, "Al": -1.28}, "r²SCAN chemical potentials, in eV from the pure elements'": {"Sc-rich": {"Sc": 0.0, "Al": -0.98}, "Al-rich": {"Sc": -0.98, "Al": 0.0}}}, "sites": {"on the Sc site": {"solution energy, eV": {"against pure Sc": {"r²SCAN": 0.9, "PBEsol": 0.83, "RPBE": 0.85, "optB86b-vdW": 0.73}, "Sc-rich": {"r²SCAN": 0.9, "PBEsol": 0.83, "RPBE": 0.85, "optB86b-vdW": 0.73}, "Al-rich": {"r²SCAN": -0.09, "PBEsol": -0.1, "RPBE": -0.01, "optB86b-vdW": -0.22}}, "agreement": "r²SCAN, PBEsol, RPBE and optB86b-vdW put its value against pure Sc from 0.73 to 0.90 eV, a spread of 19% of r²SCAN's value.", "in r²SCAN": {"guest's nearest atoms' distances, Å": {"Al": [3.01, 3.01, 3.01, 3.01, 3.01, 3.01, 3.01, 3.01], "Sc": [3.35, 3.35, 3.36, 3.36, 3.36, 3.37]}, "guest's Bader charge, e": 1.16, "guest's Bader volume, Å³": 13.1, "guest's moment, μB": 0.0, "relaxation volume, Å³": 9.2, "those distances in the perfect crystal, Å": {"Al": [2.92, 2.92, 2.92, 2.92, 2.92, 2.92, 2.92, 2.92], "Sc": [3.37, 3.37, 3.37, 3.37, 3.37, 3.37]}, "guest's distance from the site, Å": 0.0, "largest move of a host atom, Å": 0.1, "strain energy of the fixed cell, eV": 0.01, "atoms around the guest (x y z from it, Å)": "Al -1.74 -1.74 1.74; Al -1.74 -1.75 -1.73; Al 1.74 -1.74 -1.74; Al 1.74 1.74 1.73; Al -1.74 1.74 -1.74; Al 1.74 -1.74 1.74; Al -1.74 1.74 1.73; Al 1.74 1.74 -1.74; Sc 0.00 0.00 3.35; Sc 0.00 0.00 -3.35; Sc 3.36 0.00 0.00; Sc 0.00 3.36 0.00; Sc -3.36 0.00 0.00; Sc 0.00 -3.37 0.01"}}, "on the Al site": {"solution energy, eV": {"against pure Al": {"r²SCAN": 2.19, "PBEsol": 2.15, "RPBE": 2.06, "optB86b-vdW": 2.03}, "Sc-rich": {"r²SCAN": 1.21, "PBEsol": 1.22, "RPBE": 1.19, "optB86b-vdW": 1.08}, "Al-rich": {"r²SCAN": 2.19, "PBEsol": 2.15, "RPBE": 2.06, "optB86b-vdW": 2.03}}, "agreement": "r²SCAN, PBEsol, RPBE and optB86b-vdW put its value against pure Al from 2.03 to 2.19 eV, a spread of 7% of r²SCAN's value.", "in r²SCAN": {"guest's nearest atoms' distances, Å": {"Sc": [3.02, 3.02, 3.02, 3.02, 3.02, 3.02, 3.02, 3.02], "Al": [3.29, 3.29, 3.29, 3.29, 3.3, 3.3]}, "guest's Bader charge, e": 1.08, "guest's Bader volume, Å³": 13.2, "guest's moment, μB": 0.0, "relaxation volume, Å³": 20.2, "those distances in the perfect crystal, Å": {"Sc": [2.92, 2.92, 2.92, 2.92, 2.92, 2.92, 2.92, 2.92], "Al": [3.37, 3.37, 3.37, 3.37, 3.37, 3.37]}, "guest's distance from the site, Å": 0.0, "largest move of a host atom, Å": 0.11, "strain energy of the fixed cell, eV": 0.05, "atoms around the guest (x y z from it, Å)": "Sc -1.74 1.74 1.75; Sc -1.75 -1.74 -1.74; Sc 1.75 -1.75 1.74; Sc 1.75 -1.75 -1.74; Sc 1.74 1.75 -1.75; Sc -1.75 -1.74 1.75; Sc -1.74 1.75 -1.75; Sc 1.75 1.75 1.75; Al 0.00 0.00 3.29; Al 0.00 -3.29 0.00; Al 0.00 0.00 -3.29; Al -3.29 0.00 0.00; Al 3.30 0.00 0.00; Al 0.00 3.30 0.00"}}}, "compared": {"Sc-rich": {"lowest of these sites": {"r²SCAN": "Sc site", "PBEsol": "Sc site", "RPBE": "Sc site", "optB86b-vdW": "Sc site"}, "each route's highest saddle over the guest on its lowest site, eV": {"by Sc vacancies": {"r²SCAN": 2.9, "PBEsol": 2.97, "RPBE": 2.46, "optB86b-vdW": 2.73}, "by Al vacancies": {"PBEsol": 3.58, "RPBE": 3.11, "optB86b-vdW": 3.32}}, "lowest of these routes": {"r²SCAN": "by Sc vacancies", "PBEsol": "by Sc vacancies", "RPBE": "by Sc vacancies", "optB86b-vdW": "by Sc vacancies"}}, "Al-rich": {"lowest of these sites": {"r²SCAN": "Sc site", "PBEsol": "Sc site", "RPBE": "Sc site", "optB86b-vdW": "Sc site"}, "each route's highest saddle over the guest on its lowest site, eV": {"by Sc vacancies": {"r²SCAN": 1.91, "PBEsol": 2.03, "RPBE": 1.59, "optB86b-vdW": 1.78}, "by Al vacancies": {"PBEsol": 6.38, "RPBE": 5.7, "optB86b-vdW": 6.17}}, "lowest of these routes": {"r²SCAN": "by Sc vacancies", "PBEsol": "by Sc vacancies", "RPBE": "by Sc vacancies", "optB86b-vdW": "by Sc vacancies"}}}, "notes_on_the_results": {"doubts": ["The route by Sc vacancies has doubts, which its own record lists.", "The route by Al vacancies has doubts, which its own record lists."]}, "run_times": ["r²SCAN relaxation of the perfect supercell, in our DFT code (108 atoms): 83 s on 16 vCPUs (AMD EPYC).", "r²SCAN single points at the full cutoff, on the fine mesh with a search for lower electronic states, and on the coarse mesh, in our DFT code, 3 runs (108 atoms): 26 to 38 s each on one H100.", "single points in PBEsol, RPBE, optB86b-vdW, in our DFT code, 3 runs (108 atoms): 11 to 13 s each on one H100.", "relaxations of a reference crystal or molecule in each functional, in our DFT code, 8 runs (1 to 4 atoms): 5 to 22 s each on 8 vCPUs (AMD EPYC, Intel Xeon, Intel Xeon 6975P-C).", "a search for single sites' forms with the learned potential PET-OMat-S 1.0, which only proposes structures, 2 runs (108 atoms): 33 to 35 s each on 4 vCPUs (Intel Xeon).", "r²SCAN relaxations of one site, in our DFT code, 2 runs (108 atoms): 70 to 89 s each on 8 vCPUs (AMD EPYC 9755)."]}